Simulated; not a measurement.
{"formula": "MnZn", "space_group": "P4/nmm", "property": "electric field gradients and quadrupole couplings", "method": {"name": "r²SCAN", "program": "dft", "known_error": "In our tests on 74 crystals, none a known magnet or with a U, 83 quadrupole couplings lay typically 10% from the measured ones, but small ones can be far off, and in four salts with nearly degenerate d orbitals Fe's Mössbauer splittings were mostly 1.6 to 3 times too large."}, "notes": ["The gradients are for atoms at rest. Vzz is the tensor's principal value of largest size. A coupling is the size of eQVzz/h, for the isotope's tabulated quadrupole moment Q (Stone, IAEA, INDC(NDS)-0833, 2021).", "The gradients are those of the magnetic state, whose order, uneven filling of the orbitals or slight distortion can give a site a gradient or an asymmetry that the structure's symmetry forbids. Where it makes a site's atoms differ, the largest is given. An NQR line leaves out the hyperfine field of that order, which would split it.", "The remaining notes are on the crystal's structure and ground state.", "r²SCAN can give a metal moments that are too large, or that the real one lacks, and can choose the wrong order.", "r²SCAN's large moments on Mn made several metals' volumes over 5% too large in our tests."], "caution": "Some of these results are doubtful; see the notes after them.", "structure": {"origin_choice": 2, "cell": {"a": 2.875, "c": 6.918}, "sites": [["Mn", "2c", 0.25, 0.25, 0.126], ["Zn", "2c", 0.25, 0.25, 0.6215]], "relaxed_in": "r²SCAN", "starting_structure": "a calculated one from the Open Quantum Materials Database"}, "values": {"sites": {"Mn": {"Vzz_1e21_V_per_m2": -0.78, "asymmetry": 0.0, "Vzz_axis": "along c", "isotope": "55Mn", "quadrupole_coupling_size_MHz": 6.2, "highest_NQR_line_MHz": 1.86}, "Zn": {"Vzz_1e21_V_per_m2": -0.06, "asymmetry": 0.0, "isotope": "67Zn", "quadrupole_coupling_size_MHz": 0.175, "highest_NQR_line_MHz": 0.052}}}, "ground_state": {"method": "r²SCAN", "program": "dft", "energy_above_hull_meV_per_atom": 48, "magnetic_order": "antiferromagnetic"}, "notes_on_the_results": {"notes": ["By Löwdin's projections, Mn's d orbitals hold 5.69 electrons, and dxy + dx²−y² − (dxz + dyz)/2 − dz² is −0.06, with z along the axis of Vzz. These counts move charge from anions to cations, so they compare only between sites with like neighbours, and to about 0.03 electron. A positive imbalance makes Vzz more positive, but uneven p orbitals, which aren't counted, often outweigh it.", "At Zn, a coarser mesh of k-points may change the gradient by up to a quarter, or by 0.04 × 10²¹ V/m² where it is small.", "The remaining notes are on the crystal's structure and ground state.", "The crystal lies 48 meV per atom above another structure of this formula, a measured one (COD 1522571) in space group Pm-3m."]}, "run_times": {"this_property": ["r²SCAN single point with electric field gradients, 2 runs (4 atoms, spin-polarised): 37 s (7,056 k-points) and 89 s (17,248 k-points) on 16 vCPUs (AMD EPYC).", "r²SCAN single point (4 atoms, 3,584 k-points, spin-polarised): 82 s on 4 vCPUs (AMD EPYC).", "Together these used 39 vCPU-minutes."]}}